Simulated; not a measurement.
{"formula": "Nb2FeCo3", "space_group": "P6_3/mmc", "property": "magnetic ground state among collinear orders", "method": {"name": "r²SCAN", "program": "dft", "known_error": "On metals of V to Ni other than oxides and halides in our tests, it told rightly whether a magnet has a net moment or is an antiferromagnet in 82 of 96, made strong magnets' net moments 14% too large on average, and gave moments to 13 of 22 that have no magnetic order. Its competing phases and elements may have used any of our builds. Put on one zero, their energies agreed within 0.13 meV per atom in nine of ten, but about one magnetic run in fifty ended in another state."}, "notes": ["The moments are spins alone, and a site's is that within a sphere whose radius is about 0.4 of its atom's shortest bond.", "r²SCAN puts the magnetic metals Cr, Fe and Co too low in energy beside many of their compounds, so one that has been made can seem unstable, most of all where that element is among its competing phases.", "Plain r²SCAN's moments in the antiferromagnetic metals that we tested were about right where the measured ones are large, but 1 to 2 μB too high where those are about 2 μB or less. Plain r²SCAN also gives moments, small or large, to many metals that have no magnetic order."], "caution": "Some of these results are doubtful; see the notes after them.", "structure": {"cell": {"a": 4.888, "c": 7.613}, "sites": [["Nb", "4f", "1/3", "2/3", 0.0549], ["Fe", "2a", 0, 0, 0], ["Co", "6h", 0.8298, 0.6596, 0.25]], "relaxed_in": "r²SCAN", "starting_structure": "a calculated one from the Materials Project"}, "values": {"magnetic_order": "antiferromagnetic", "kind_of_order_is_decided_in_this_method": true, "net_moment_μB_per_formula_unit": 0.0, "site_moments_μB": {"Nb": [0.05, -0.05], "Fe": [2.73, -2.73], "Co": [1.55, -1.55, 1.44, -1.44]}, "list_of_orders": [{"order": "the ground state's order (spins opposed in 2/3 of the Co–Co pairs at 2.40 Å, none of the Co–Fe pairs at 2.40 Å and none of the Co–Co pairs at 4.10 Å)", "energy_meV_per_magnetic_atom": -0.1}, {"order": "parallel spins", "energy_meV_per_magnetic_atom": 0}, {"order": "parallel spins on Fe and Co with the smaller Co opposed", "energy_meV_per_magnetic_atom": 71}, {"order": "Co opposed to Fe (spins opposed in none of the Co–Co pairs at 2.40 Å, all of the Co–Fe pairs at 2.40 Å and none of the Co–Co pairs at 4.10 Å) (1.1 μB on Co)", "energy_meV_per_magnetic_atom": 201}]}, "ground_state": {"method": "r²SCAN", "program": "dft", "energy_above_hull_meV_per_atom": 86}, "notes_on_the_results": {"notes": ["By their coarse meshes of k-points, the list's energies can be several meV off.", "Spins are opposed in 2/3 of the Co–Co pairs at 2.39 Å and in none at 2.50 Å.", "This is the lowest state found from 26 collinear starts. The list's distances and energies, per Fe or Co atom, are from rougher runs with fewer k-points, on the structure relaxed from parallel spins. With the two compared states relaxed and with the full k-points, this state lies 6.5 meV per Fe or Co atom below parallel spins. The list leaves out further states, from +109 up.", "In its magnetic order, a distortion strains the crystal by up to 1.0% and shifts atoms by up to 0.02 Å, which is averaged out in the structure that is given."]}}